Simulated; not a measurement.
{"title": "Dissociative adsorption, on Pt(111), with a quarter layer of O in fcc hollows (2×2): Pt(MeCp)Me₃ dissociates at a C–H bond of the ring's methyl", "sort": "dissociative adsorption", "process": "Steps of this sort occur in chemical vapour and atomic layer deposition. These molecules and this surface are one of many combinations that were calculated for comparison, and need not be a working process.", "equation": "Pt(MeCp)Me₃ → C₉H₁₅Pt* + H*", "notation": "A star marks what is bound to the surface. MeCp is methylcyclopentadienyl and Me is methyl.", "surface": "Pt(111), with a quarter layer of O in fcc hollows (2×2)", "molecules": ["Pt(MeCp)Me₃, trimethyl(methylcyclopentadienyl)platinum"], "series": [{"series": "on several surfaces: Pt(MeCp)Me₃ dissociates at a C–H bond of the ring's methyl", "what_changes": "the surface", "here": "Pt(111), with a quarter layer of O in fcc hollows (2×2)"}], "method": {"slab": "The slab was cut from the bulk crystal, with 4 atomic layers. The lowest 2 are held at the bulk's places. The cell has r²SCAN+rVV10's own lattice constants. For this record DFT relaxed all but the 32 held atoms of the slab's 68 (Pt₆₄O₄), in a periodic cell of 11.10 by 11.10 Å at 120° (1.07 nm²) that is 27.5 Å high.", "dft": "Plane-wave PAW DFT in our DFT code, with a cutoff of 570 eV (around which the plane waves fade out), a 3×3 mesh of k-points centred on Γ, Gaussian smearing of 0.2 eV and a dipole correction. Each gas is one molecule in a box, at the same cutoff. Structures were converged on r²SCAN+rVV10's own forces, to 0.03 eV/Å unless a doubt says otherwise, by our optimiser, in which a learned potential only chooses the next point. Each energy is then a single point with a search for lower electronic states, magnetic ones included. The values in rev-vdW-DF2 and RPBE are such single points on r²SCAN+rVV10's structures, and not those methods' own minima or saddles. RPBE has no dispersion term, so can put a state that dispersion binds, as it does a large adsorbed molecule, far too high.", "search": "Paths were searched with the potential PET-MAD (PET-MAD-S 1.6, learned from r²SCAN without spin), with D3(BJ) added. From 8 choices of reacting atoms it relaxed 224 poses with the bonds half made, tried to climb from 32 of them to saddles, and drove the bonds from 20 other starts, and found 36 paths, repeats included. The choices were of these sorts: with the molecule's H brought to an O atom bonded to three Pt, and its C to a Pt atom bonded to nine Pt; with the molecule's H brought to an O atom bonded to three Pt, and its C to a Pt atom bonded to one O and nine Pt; over one Pt atom; with the molecule's H brought to a Pt atom bonded to one O and nine Pt, and its C to a Pt atom bonded to nine Pt; with the molecule's H brought to a Pt atom bonded to nine Pt, and its C to a Pt atom bonded to one O and nine Pt; with the molecule's H brought to a Pt atom bonded to one O and nine Pt, and its C to a Pt atom bonded to one O and nine Pt. A second learned potential made 190 further searches for saddles and relaxed 200 poses of the adsorbed gas. 9 of the lowest paths were then tried in DFT. The record gives one that runs downhill from the gas if there is one, and otherwise the lowest, preferring those without side reactions. Each saddle has a negative curvature in DFT, and was followed down on both sides. A lower path, or another reaction altogether, may exist. Any barrier between the gas and the path's start wasn't searched for in DFT.", "zero_point_terms": "They are harmonic, from the vibrations of 6 atoms at and around the reacting bonds, with all the others held. Each is for r²SCAN+rVV10's own states, and needn't suit a method whose value is between others. None is given for a value whose free molecule isn't wholly among those atoms.", "warnings": "The optimiser's points go through the program's interface for dynamics, which can warn of a trajectory's energy whenever the search jumps to an unrelated structure. A real change of electronic state at a given structure shows against its single point, and is then listed as a doubt."}, "known_errors": ["This sort of step missed our check against measurements. Against 10 barriers from the gas to the dissociation of H₂, CH₄ and NH₃ on elemental metals, derived from experiments, r²SCAN+rVV10 was off by 0.34 eV on average (55% of their mean size), and too low in 9. Of 24 differences over 0.3 eV between those cases, r²SCAN+rVV10 had the right sign in 24, and was off by 0.26 eV (35%) on average. Most of the references are for a rigid face, where ours relaxes. That of H₂ on Ru is on the way in from the gas, where ours is a later saddle. No precursor was checked.", "In 97 random steps of this kind, searched with one potential, a second search with twice the tries found a path more than 0.1 eV lower, or one with no barrier, in 16, where barriers averaged 0.9 eV. Three slower ones hadn't ended, and neither search can find a mechanism that wasn't among its routes.", "On our structures, mostly of non-metals, VASP's single points repeated 133 of r²SCAN+rVV10's barriers to 0.008 eV on average (1% of their mean size), and 159 reaction energies to 0.012 eV (1%). A finer k-mesh moved such values by under 0.01 eV on average (under 1%), and by 0.17 eV at most.", "Energies are electronic ones, extrapolated to no smearing, with no zero-point, thermal or entropy terms and no spin–orbit coupling. They hold for this slab and coverage, and the slab's size wasn't varied for this case."], "doubts": ["Some of these results are doubtful; see the notes after them."], "reacting_bonds": {"site_and_mechanism": "over one Pt atom", "bonds_to_break": ["H77–C72"], "pairs_that_the_search_drew_together": ["H77–Pt56", "C72–Pt56"]}, "outcome": "One saddle was found on the path.", "values": [{"quantity": "barrier", "definition": "The energy of the saddle less that of the adsorbed complex. The path itself starts 0.35 eV above the latter, and no barrier between those two was calculated.", "eV": {"r²SCAN+rVV10": 1.1, "rev-vdW-DF2": 1.07, "RPBE": 0.94}, "agreement": "The slab's 2 methods with dispersion span 0.03 eV, or 3% of r²SCAN+rVV10's value.", "zero_point_term_to_add_eV": {"r²SCAN+rVV10": -0.15}}, {"quantity": "saddle's energy from the gas", "definition": "The energy of the saddle less that of the reactants apart. It's negative where the saddle lies below the gas's level.", "eV": {"r²SCAN+rVV10": -0.24, "rev-vdW-DF2": 0.0, "RPBE": 1.34}, "agreement": "The slab's 2 methods with dispersion span 0.24 eV, or 100% of r²SCAN+rVV10's value. RPBE, without dispersion, has the opposite sign to r²SCAN+rVV10."}, {"quantity": "reverse barrier", "definition": "The energy of the saddle less that of the path's end.", "eV": {"r²SCAN+rVV10": 0.55, "rev-vdW-DF2": 0.48, "RPBE": 0.42}, "agreement": "The slab's 2 methods with dispersion span 0.07 eV, or 13% of r²SCAN+rVV10's value.", "zero_point_term_to_add_eV": {"r²SCAN+rVV10": -0.03}}, {"quantity": "largest rise", "definition": "Each method's own largest rise from one state to a later one, between the reactants and the products, among the states that it calculated. In r²SCAN+rVV10 it's from the adsorbed complex to the saddle.", "eV": {"r²SCAN+rVV10": 1.1, "rev-vdW-DF2": 1.07, "RPBE": 1.34}, "agreement": "The slab's 2 methods with dispersion span 0.03 eV, or 3% of r²SCAN+rVV10's value.", "zero_point_term_to_add_eV": {"r²SCAN+rVV10": -0.15}}, {"quantity": "adsorption energy", "definition": "The energy of the adsorbed complex less that of the reactants apart. It's negative where the gas binds, before it reacts. Only places near the reacting sites were searched.", "eV": {"r²SCAN+rVV10": -1.34, "rev-vdW-DF2": -1.06, "RPBE": 0.4}, "agreement": "The slab's 2 methods with dispersion agree on the sign, and span 0.28 eV, or 21% of r²SCAN+rVV10's value. RPBE, without dispersion, has the opposite sign to r²SCAN+rVV10."}, {"quantity": "reaction energy", "definition": "The energy of the path's end less that of the reactants apart. It's negative where the step releases energy. The product is the minimum in which this path ends, and may not be the lowest.", "eV": {"r²SCAN+rVV10": -0.79, "rev-vdW-DF2": -0.48, "RPBE": 0.92}, "agreement": "The slab's 2 methods with dispersion agree on the sign, and span 0.31 eV, or 39% of r²SCAN+rVV10's value. RPBE, without dispersion, has the opposite sign to r²SCAN+rVV10."}, {"quantity": "reaction energy to the lowest product found", "definition": "The same equation's energy, to the lowest product of a separate search over sites and conformers, which a learned potential proposed and DFT relaxed. No path to that product was calculated. This case's series take this value. Its route or site, before it relaxed: with the molecule's H brought to an O atom bonded to three Pt, and its C to a Pt atom bonded to one O and nine Pt. In it O67 is bonded to H77 and Pt60; C72 is bonded to H79, H78, C71 and Pt57; H77 is bonded to O67.", "eV": {"r²SCAN+rVV10": -1.82, "rev-vdW-DF2": -1.52, "RPBE": 0.13}, "agreement": "The slab's 2 methods with dispersion agree on the sign, and span 0.30 eV, or 16% of r²SCAN+rVV10's value. RPBE, without dispersion, has the opposite sign to r²SCAN+rVV10."}], "rate_constants": {"about": "log₁₀ of rates in s⁻¹ over one saddle at one site, by harmonic transition-state theory. Each takes its method's energies, and r²SCAN+rVV10's quantum vibrations of the atoms that the zero-point terms cover, with those under 50 cm⁻¹ raised to that. The spread is that of the methods with dispersion. It isn't the whole error, since tunnelling, other paths, anharmonic motion and the other atoms' entropy are left out. None is given where a barrier is too low for the theory, or from a molecule that the method binds by under 3kT. They haven't been checked against measurements, and aren't rates of growth or etching.", "tables": [{"of": "From the adsorbed complex over the saddle. The molecule can desorb instead, so this doesn't rank gases by how readily they react.", "rates": [{"celsius": 100, "log10_per_second": {"r²SCAN+rVV10": -0.4, "rev-vdW-DF2": 0.1, "RPBE": null}, "spread_in_decades": 0.5}, {"celsius": 200, "log10_per_second": {"r²SCAN+rVV10": 2.4, "rev-vdW-DF2": 2.8, "RPBE": null}, "spread_in_decades": 0.4}, {"celsius": 300, "log10_per_second": {"r²SCAN+rVV10": 4.2, "rev-vdW-DF2": 4.5, "RPBE": null}, "spread_in_decades": 0.3}, {"celsius": 400, "log10_per_second": {"r²SCAN+rVV10": 5.5, "rev-vdW-DF2": 5.7, "RPBE": null}, "spread_in_decades": 0.2}]}, {"of": "Backwards from the path's end over the saddle.", "rates": [{"celsius": 100, "log10_per_second": {"r²SCAN+rVV10": 5.9, "rev-vdW-DF2": 6.9, "RPBE": 7.7}, "spread_in_decades": 1.0}, {"celsius": 200, "log10_per_second": {"r²SCAN+rVV10": 7.5, "rev-vdW-DF2": 8.3, "RPBE": 8.9}, "spread_in_decades": 0.8}, {"celsius": 300, "log10_per_second": {"r²SCAN+rVV10": 8.6, "rev-vdW-DF2": 9.2, "RPBE": 9.7}, "spread_in_decades": 0.6}, {"celsius": 400, "log10_per_second": {"r²SCAN+rVV10": 9.3, "rev-vdW-DF2": 9.9, "RPBE": 10.3}, "spread_in_decades": 0.6}]}]}, "states": {"about": "All of these are r²SCAN+rVV10's, unless a key names another method. An atom's number is its place in the cell, and a bonded neighbour is any atom within about 1.3 times the sum of the covalent radii, which at a saddle can be a mere contact. Energies count from the surface before the step, with any arriving gas far away. An imaginary wavenumber is from DFT's curvature along a direction that the optimiser's model gave, so its size is a lower limit. Stiff vibrations are the harmonic ones above 1300 cm⁻¹, of the atoms around the reacting bonds alone. Where a molecule has no bound empty level, its LUMO is a state of its box. A d band's centre is taken from 10 eV below the Fermi level to 5 eV above. The dipole is the whole cell's, and is positive where its positive end is on top.", "in_order": [{"state": "the surface before the step", "is": "a minimum", "bonded_neighbours_Å": {"Pt56": "9 Pt at 2.75 to 2.78"}, "bader_charges_e": {"Pt56": -0.06}, "work_function_eV": 5.89, "d_band_centres_from_the_fermi_level_eV": {"Pt56": -2.5}, "dipole_e_Å": -0.05}, {"state": "the arriving gas", "is": "a molecule of PtC₉H₁₆", "lengths_Å": {"H77–C72": 1.09}, "stiff_vibrations_per_cm": [1330, 1405, 1480, 1483, 3030, 3089, 3114], "bonded_neighbours_Å": {"C72": "H77 1.09, H78 1.09, H79 1.09, C71 1.49", "H77": "C72 1.09"}, "bader_charges_e": {"C72": 0.06, "H77": 0.01}, "homo_lumo_gap_eV": {"r²SCAN+rVV10": 4.37}}, {"state": "the adsorbed complex", "is": "a minimum off the path, the lowest that was found with the gas whole, which may lie at another site", "energy_eV": -1.34, "lengths_Å": {"H77–C72": 1.1, "C75–Pt54": 2.23, "H82–Pt54": 2.54}, "stiff_vibrations_per_cm": [1333, 1400, 1469, 1481, 3010, 3074, 3113], "bonded_neighbours_Å": {"Pt54": "C75 2.23, 9 Pt at 2.79 to 2.87", "C72": "H79 1.09, H78 1.09, H77 1.10, C71 1.48", "C75": "H82 1.09, C74 1.47, C70 1.47, Pt54 2.23, Pt69 2.44", "H77": "C72 1.10", "H82": "C75 1.09"}, "bader_charges_e": {"Pt54": 0.03, "C72": 0.05, "C75": -0.14, "H77": 0.05, "H82": 0.08, "sum over the atoms from the gas": 0.39}, "work_function_eV": 4.31, "dipole_e_Å": 0.88, "other_bonds_since_the_reactants": "Pt54–C75 formed"}, {"state": "the path's start", "is": "a minimum", "energy_eV": -0.99, "lengths_Å": {"H77–C72": 1.12, "H77–Pt56": 2.23, "C72–Pt56": 3.35}}, {"state": "the saddle", "is": "a saddle", "energy_eV": -0.24, "lengths_Å": {"H77–C72": 1.6, "H77–Pt56": 1.61, "C72–Pt56": 2.38}, "imaginary_wavenumber_per_cm": 898, "stiff_vibrations_per_cm": [1343, 1459, 1943, 3070, 3149], "bonded_neighbours_Å": {"Pt56": "H77 1.61, C72 2.38, 9 Pt at 2.77 to 2.88", "C72": "H79 1.09, H78 1.09, C71 1.44, Pt56 2.38", "H77": "Pt56 1.61"}, "bader_charges_e": {"Pt56": 0.0, "C72": -0.07, "H77": 0.07, "sum over the atoms from the gas": 0.38}, "work_function_eV": 4.74, "dipole_e_Å": 0.63}, {"state": "the path's end", "is": "a minimum", "energy_eV": -0.79, "lengths_Å": {"H77–C72": 2.47, "H77–Pt56": 1.83, "C72–Pt56": 2.15}, "stiff_vibrations_per_cm": [1341, 1467, 3060, 3140], "bonded_neighbours_Å": {"Pt56": "H77 1.83, C72 2.15, 9 Pt at 2.74 to 2.98", "C72": "H79 1.09, H78 1.09, C71 1.44, Pt56 2.15", "H77": "Pt52 1.81, Pt56 1.83, Pt51 1.83"}, "bader_charges_e": {"Pt56": 0.07, "C72": -0.03, "H77": -0.04, "sum over the atoms from the gas": 0.23}, "work_function_eV": 4.82, "dipole_e_Å": 0.58, "other_bonds_since_the_reactants": "Pt51–H77 and Pt52–H77 formed"}]}, "structures": {"about": "Positions in Å of the reacting groups and the atoms that hold them, with the vacuum along +z. The slab is periodic in its plane, so two bonded atoms may be printed a cell apart. The minima and saddles are r²SCAN+rVV10's.", "the path's start": "Pt51 2.72 1.63 12.86; Pt52 1.39 3.94 12.85; Pt56 4.16 4.01 12.75; Pt69 4.24 7.38 18.13; C70 5.37 7.00 16.13; C71 4.24 6.14 16.14; C72 4.24 4.66 16.04; C73 3.08 6.99 16.14; C74 3.50 8.33 16.12; C75 4.94 8.35 16.12; H76 6.40 6.67 16.14; H77 4.15 4.35 14.96; H78 3.40 4.20 16.55; H79 5.17 4.22 16.39; H80 2.05 6.64 16.15; H81 2.86 9.20 16.13; H82 5.56 9.23 16.08; C83 5.80 6.96 19.40; H84 5.51 7.04 20.44; H85 6.61 7.66 19.19; H86 6.14 5.94 19.20; C87 3.05 6.30 19.41; H88 3.14 5.24 19.15; H89 2.02 6.62 19.29; H90 3.35 6.44 20.45; C91 3.82 8.96 19.38; H92 2.77 9.23 19.26; H93 4.00 8.70 20.43; H94 4.46 9.79 19.10", "the saddle": "Pt51 2.72 1.60 12.85; Pt52 1.36 3.95 12.86; Pt56 4.20 4.02 12.91; Pt69 4.10 5.69 18.15; C70 4.47 6.44 15.98; C71 3.81 5.16 15.89; C72 4.32 3.96 15.28; C73 2.51 5.34 16.48; C74 2.38 6.68 16.90; C75 3.60 7.37 16.58; H76 5.48 6.63 15.65; H77 3.27 3.57 14.15; H78 3.93 3.03 15.69; H79 5.40 3.91 15.19; H80 1.75 4.58 16.57; H81 1.50 7.12 17.36; H82 3.81 8.41 16.77; C83 6.06 5.34 18.67; H84 6.16 5.08 19.72; H85 6.64 6.24 18.46; H86 6.42 4.51 18.06; C87 3.59 4.11 19.37; H88 3.65 3.19 18.77; H89 2.57 4.24 19.73; H90 4.26 4.02 20.22; C91 4.04 6.81 19.88; H92 3.01 7.12 20.05; H93 4.39 6.24 20.74; H94 4.68 7.69 19.74", "the path's end": "Pt51 2.73 1.57 12.87; Pt52 1.33 3.98 12.86; Pt56 4.23 4.03 13.05; Pt69 4.16 5.59 18.10; C70 4.61 6.44 15.98; C71 3.98 5.15 15.80; C72 4.56 3.99 15.18; C73 2.66 5.27 16.35; C74 2.47 6.59 16.82; C75 3.69 7.32 16.58; H76 5.63 6.68 15.71; H77 2.73 3.21 13.70; H78 4.12 3.04 15.49; H79 5.65 3.95 15.25; H80 1.92 4.48 16.38; H81 1.57 6.98 17.26; H82 3.87 8.35 16.83; C83 6.10 5.28 18.70; H84 6.17 5.02 19.75; H85 6.68 6.19 18.52; H86 6.51 4.47 18.10; C87 3.65 3.95 19.23; H88 3.73 3.07 18.59; H89 2.62 4.07 19.57; H90 4.31 3.83 20.09; C91 4.00 6.66 19.86; H92 2.95 6.96 19.97; H93 4.30 6.06 20.71; H94 4.63 7.54 19.79"}, "notes_on_the_results": {"doubts": ["The program warned of the electronic state or energy of the lowest product (unconfirmed nonmagnetic state).", "The program warned of the electronic state or energy of the path's start (unconfirmed nonmagnetic state).", "The program warned of the electronic state or energy of the saddle (unconfirmed nonmagnetic state).", "The program warned of the electronic state or energy of the path's end (unconfirmed nonmagnetic state).", "The program warned of the electronic state or energy of the adsorbed complex (unconfirmed nonmagnetic state)."]}, "run_times": ["search for the step's paths with the learned potential PET-MAD and D3(BJ) (94 atoms): 5,142 s on 16 vCPUs (AMD EPYC).", "first guesses at the step's saddles with the learned potential PET-MAD and D3(BJ) (94 atoms): 285 s on 16 vCPUs (Intel Xeon).", "searches for saddles and their ends with a learned potential, and not DFT, 3 runs (94 atoms): 34 to 233 s each on one shared H100.", "turning groups about their bonds, with no energies: 3 s on 4 vCPUs (AMD EPYC).", "relaxations with a learned potential, and not DFT, 2 runs (94 atoms): 47 to 64 s each on one shared H100.", "checks of the proposed structures with the learned potential PET-MAD and D3(BJ), 2 runs (94 atoms): 41 to 155 s each on 8 vCPUs (AMD EPYC, Intel Xeon).", "r²SCAN+rVV10 relaxation in our DFT code, with the learned potential PET-MAD choosing the steps, 7 runs (68 to 94 atoms): 229 to 2,004 s each on 16 vCPUs (AMD EPYC, Intel Xeon).", "r²SCAN+rVV10 single point in our DFT code, with a search for lower electronic states, 10 runs (68 to 94 atoms): 1,719 to 7,151 s each on 16 vCPUs (AMD EPYC, Intel Xeon).", "r²SCAN+rVV10 relaxation of a molecule in our DFT code, with the learned potential PET-MAD choosing the steps (26 atoms): 58 s on 8 vCPUs (AMD EPYC).", "r²SCAN+rVV10 single point of a molecule in our DFT code, with a search for lower electronic states (26 atoms): 50 s on 8 vCPUs (AMD EPYC).", "r²SCAN+rVV10 search for saddles and their ends in our DFT code, with the learned potential PET-MAD choosing the steps (94 atoms): 14,114 s on 16 vCPUs (Intel Xeon).", "search for the lowest product with the learned potential PET-MAD and D3(BJ) (94 atoms): 659 s on 16 vCPUs (AMD EPYC).", "rev-vdW-DF2 single point in our DFT code, with a search for lower electronic states, 2 runs (68 to 94 atoms): 607 to 829 s each on 16 vCPUs (AMD EPYC, AMD EPYC 9755).", "RPBE single point in our DFT code, with a search for lower electronic states, 2 runs (68 to 94 atoms): 507 to 2,191 s each on 16 vCPUs (AMD EPYC, Intel Xeon).", "rev-vdW-DF2 single point of a molecule in our DFT code, with a search for lower electronic states (26 atoms): 46 s on 8 vCPUs (AMD EPYC).", "RPBE single point of a molecule in our DFT code, with a search for lower electronic states (26 atoms): 22 s on 8 vCPUs (AMD EPYC).", "rev-vdW-DF2 single points on 3 structures in our DFT code, with a search for lower electronic states (94 atoms): 2,792 s on 16 vCPUs (Intel Xeon).", "RPBE single points on 3 structures in our DFT code, with a search for lower electronic states (94 atoms): 2,391 s on 16 vCPUs (AMD EPYC 9755).", "r²SCAN+rVV10 force constants by finite differences in our DFT code, 4 runs (68 to 94 atoms): 290 to 2,813 s each on 16 vCPUs (AMD EPYC, Intel Xeon).", "r²SCAN+rVV10 force constants by finite differences in our DFT code (26 atoms): 561 s on 8 vCPUs (Intel Xeon)."]}